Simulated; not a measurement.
{"material": "perovskite BaZrO₃ with 1 Ga for Zr and 1 F for O in 8 formula units, in the lowest arrangement found, stress-free", "wanted": "its permittivity, soft modes and gap, as a capacitor's dielectric", "series": ["perovskite BaMO₃ with 1 Ga for M and 1 F for O in 8 formula units, in the lowest arrangement found, stress-free: M changes", "perovskite BaZrO₃ with 1 M for Zr and 1 F for O in 8 formula units, in the lowest arrangement found, stress-free: M changes", "perovskite BaZrO₃ with 1 Ga for Zr in 8 formula units, made neutral, in the lowest arrangement found, stress-free: what makes it neutral changes", "perovskite AZrO₃ with 1 Ga for Zr and 1 F for O in 8 formula units, in the lowest arrangement found, stress-free: A changes"], "method": "Plane-wave PAW DFT in VASP 6.6.1 (a patched build, r10), at 0 K and without spin, in a neutral periodic cell, Ba₈Zr₇GaO₂₃F. It has a cutoff of 600 eV, mostly the GW potentials, a correction for Pulay stress, and 8 k-points, moved a quarter of a step off Γ. The learned potential PET-MAD relaxed all 3 distinct arrangements of the added and missing atoms. It then searched for distortions from 40 shaken starts, and PBEsol relaxed its lowest 2 minima and went on from the lowest. Each functional relaxed the atoms and the lattice itself, and went on downhill wherever a vibration at Γ was unstable, alone or with a strain, whose stiffness was taken from the learned potential. So only distortions with this cell's period were tried. Force constants are by central differences: along all 117 directions in PBEsol, and along the soft and polar ones (20 in r²SCAN+rVV10 and 21 in the LDA) in the others, with PBEsol's between the rest. Optical permittivities and Born charges are by perturbation theory, which VASP doesn't have for meta-GGAs. So each permittivity that is labelled r²SCAN+rVV10 has that functional's structure and forces, but PBEsol's optical part and Born charges on that structure. For fields of 1 MV/cm, the atoms are relaxed at fixed strain under the field's forces on their zero-field Born charges, with the symmetry that the field leaves. Gaps are on a finer mesh through Γ. A hybrid's is for the r²SCAN+rVV10 structure, as PBEsol's gap there plus the hybrid's change from it on a coarse mesh. The dielectric-dependent hybrid is PBE0 with its share of exact exchange set to 1 over PBEsol's mean optical permittivity there. In r²SCAN+rVV10 the force on an atom of Ga has a numerical ripple as it crosses the real-space grid. That was measured by sliding the whole crystal rigidly, at one k-point, and taken off the force constants, though some of it remains in the structure and in the values in a field. ", "definitions": "Permittivities are relative and at fixed strain, for one domain with classical ions at 0 K, and have no part from moving walls, hopping defects or carriers. a, b and c are the conventional axes of the ideal perovskite structure, as this cell deforms them. Where it shears them, values along a, b and c are along the three perpendicular directions that lie nearest to them. A mean is a third of the trace. A numerical range is for every force constant being 0.1 eV/Å² stiffer or softer, and a permittivity is given as over a value where a direction that carries a dipole is too flat to resolve. The permittivity between two fields is the change in electric displacement over the change in field, each applied to the relaxed cell. An axis's soft mode is the lowest transverse vibration that gives at least a tenth of the ions' permittivity along it, or else the one that gives most. Where several give about a tenth, a slight change in the forces can change which that is. A negative frequency is an imaginary one. A polar distortion is one that allows a polarisation which the ions on their ideal sites wouldn't, and may be only a dopant's off-centring. Shifts are from the nearest ideal sites, less the anions' mean shift. Their polarisation has no part from the electrons, and includes that of the atoms that move around a dopant or vacancy, which isn't ferroelectricity. Space groups hold within 0.012 Å, and coordinations are Hoppe's effective ones. A cell's framework is the bonds of the cations on Zr's sites, up to 1.3 times each one's mean length. The cell counts as its phase while it keeps most of the ideal framework's bonds, gains few others, and keeps roughly its shape, so it may be tilted, distorted, or rebuilt around a dopant.", "known_errors": ["Against measurements, where the first method is judged by marks that were set beforehand. In these checks alone, a cell with any polar distortion counts as having a 1/ε of 0, since none of the measured crystals is ferroelectric.", "1/ε of zirconates, hafnates, scandates and like perovskites at room temperature, in r²SCAN+rVV10, PBEsol and the LDA: 22 values are off by a mean 10%, 13% and 11%, or with signs −2.5%, −8% and −2.3% (mark 20%). That passes.", "1/ε between undoped oxides or their axes, in r²SCAN+rVV10, PBEsol and the LDA: 20 changes are off by 23%, 24% and 26% of their mean size (mark 50%); the sign is right in 20, 20 and 20 of 20 (mark 80%). That passes. Scored again afterwards, with each polar cell's own permittivity: 20 changes are off by 24%, 26% and 26% of their mean size; the sign is right in 20, 19 and 20 of 20.", "1/ε with doping or alloying, in rutile, perovskites and MgO, where Al in rutile has only a sign, in r²SCAN+rVV10, PBEsol and the LDA: 7 changes are off by 132%, 122% and 136% of their mean size (mark 50%); the sign is right in 8, 5 and 7 of 10 (mark 80%). That misses. Scored again afterwards, with each polar cell's own permittivity: 7 changes are off by 62%, 72% and 63% of their mean size; the sign is right in 8, 6 and 7 of 10.", "The permittivity in a field has no check against measurements for such oxides.", "Undoped oxides' soft modes at room temperature, in r²SCAN+rVV10, PBEsol and the LDA: 11 values are off by a mean 17%, 27% and 15%, or with signs −14%, −27% and −9% (mark 15%). That misses.", "Undoped oxides' lattice constants at room temperature, in r²SCAN+rVV10, PBEsol and the LDA: 12 values are off by a mean 0.2%, 0.3% and 1.2%, or with signs −0.2%, −0.3% and −1.2% (mark 0.5%). That passes.", "Undoped oxides' optical permittivity, which for the first method is PBEsol's on its structure, in r²SCAN+rVV10, PBEsol and the LDA: 7 values are off by a mean 15%, 16% and 15%, or with signs 15%, 16% and 15% (mark 10%). That misses.", "Undoped oxides' gaps, mostly optical ones, in HSE06, the dielectric-dependent hybrid, r²SCAN+rVV10, PBEsol and the LDA: 18 values are off by a mean 8%, 6%, 29%, 42% and 40%, or with signs −2.6%, 3.0%, −29%, −42% and −40% (mark 10%); 11 changes are off by 38%, 20%, 38%, 48% and 43% of their mean size (mark 50%); the sign is right in 10, 11, 10, 9 and 10 of 11 (mark 80%). That passes.", "A ferroelectric cell's permittivity is that of one frozen domain. So a dopant or strain that makes it more polar can lower it here, and yet raise it at room temperature, by bringing the Curie point nearer. No such permittivity has a check against measurements.", "A finer k-mesh moved a soft mode's force constant by up to 0.1 eV/Å² in rutile, anatase and SrTiO₃, which is about 3% of a permittivity of 100, and 30% of one of 1,000. Equivalent axes can differ by as much. Four cases were repeated whole on finer meshes, which moved their gaps by under 1%.", "In the first 63 repeats in Quantum ESPRESSO, with other potentials, PBEsol's 1/ε differed by a median 3%. Soft crystals differed more: KTaO₃'s permittivity was about 330 here and 2,500 there, and BaO's 109 and 75.", "A doped cell is one arrangement, and not an average over them. So the arrangement, and the cell's shape, can decide the sign of a change, and of a trend with the share.", "The learned potential slightly favours polar forms. Of the first 135 cells that were searched again from another seed, two ended lower, by 1 and 4 meV per formula unit. "], "doubts": ["Some of these results are doubtful; see the notes after them."], "static_permittivity_along_a_b_c": {"r²SCAN+rVV10": [39.1, 43.6, 39.1], "PBEsol": [45.0, 50.4, 45.1], "LDA": [40.2, 45.5, 40.0]}, "mean_static_permittivity": {"r²SCAN+rVV10": 40.6, "PBEsol": 46.8, "LDA": 41.9}, "optical_permittivity_along_a_b_c": {"PBEsol on the r²SCAN+rVV10 structure": [4.84, 4.76, 4.84], "PBEsol": [4.83, 4.78, 4.83], "LDA": [4.82, 4.78, 4.82]}, "along b (the most polarisable axis in PBEsol)": {"static_permittivity's_numerical_range": {"r²SCAN+rVV10": [42.0, 46.7], "PBEsol": [48.3, 52.7], "LDA": [43.8, 47.3]}, "permittivity_between_fields_of_±1_MV_per_cm": {"r²SCAN+rVV10": 43.6, "PBEsol": 50.5, "LDA": 44.9}, "polarisation_gained_in_each_field_uC_per_cm2": {"r²SCAN+rVV10": [3.8, 3.74], "PBEsol": [4.41, 4.35], "LDA": [3.92, 3.86]}, "energy_stored_in_each_field_J_per_cm3": {"r²SCAN+rVV10": [1.9, 1.86], "PBEsol": [2.21, 2.18], "LDA": [1.96, 1.91]}}, "soft_mode_along_a_b_c_per_cm": {"r²SCAN+rVV10": [119, 116, 119], "PBEsol": [112, 95, 111], "LDA": [118, 111, 118]}, "its_share_of_the_ions'_permittivity": {"r²SCAN+rVV10": [0.27, 0.45, 0.27], "PBEsol": [0.36, 0.14, 0.17], "LDA": [0.14, 0.25, 0.17]}, "the_cell's_lowest_and_highest_optical_vibration_per_cm": {"PBEsol": [15, 798]}, "gap_eV": {"r²SCAN+rVV10": 3.68, "PBEsol": 3.18, "LDA": 3.2, "HSE06": 4.71, "dielectric-dependent hybrid": 5.08}, "dielectric-dependent_hybrid's_share_of_exact_exchange": 0.208, "space_group": {"r²SCAN+rVV10": "P4, whose arrangement is itself polar", "PBEsol": "P1, with a polar distortion", "LDA": "P1, with a polar distortion"}, "a_b_c_A": {"r²SCAN+rVV10": [4.159, 4.198, 4.159], "PBEsol": [4.141, 4.193, 4.141], "LDA": [4.106, 4.162, 4.107]}, "angles_deg": {"r²SCAN+rVV10": [90.0, 90.0, 90.0], "PBEsol": [90.0, 90.0, 90.0], "LDA": [90.0, 90.0, 90.0]}, "volume_per_formula_unit_A3": {"r²SCAN+rVV10": 72.64, "PBEsol": 71.91, "LDA": 70.18}, "mean_polar_shift_of_Zr_along_a_b_c_A": {"r²SCAN+rVV10": [0.0, 0.028, 0.0], "PBEsol": [0.0, 0.027, 0.0], "LDA": [0.001, 0.026, 0.0]}, "polarisation_of_the_ions'_shifts_by_formal_charges_uC_per_cm2": {"r²SCAN+rVV10": 1.6, "PBEsol": 1.5, "LDA": 1.5}, "mean_angle_at_the_anions_that_join_octahedra_deg": {"r²SCAN+rVV10": 176.4, "PBEsol": 173.6, "LDA": 172.4}, "what_explains_them_in_r²SCAN+rVV10": {"by_element": {"Ba": {"mean_bond_A": 2.944, "shortest_bond_A": 2.859, "coordination": 11.9, "largest_shift_A": 0.06, "mean_PBEsol_born_charge_along_a_b_c_e": [2.72, 2.81, 2.72]}, "Zr": {"mean_bond_A": 2.091, "shortest_bond_A": 1.984, "coordination": 6.0, "largest_shift_A": 0.14, "mean_PBEsol_born_charge_along_a_b_c_e": [6.02, 5.82, 6.02]}, "Ga": {"mean_bond_A": 2.023, "shortest_bond_A": 1.937, "coordination": 5.7, "largest_shift_A": 0.13, "mean_PBEsol_born_charge_along_a_b_c_e": [4.05, 3.29, 4.05]}, "O": {"largest_shift_A": 0.11, "mean_PBEsol_born_charge_along_a_b_c_e": [-2.9, -2.79, -2.9]}, "F": {"largest_shift_A": 0.0, "mean_PBEsol_born_charge_along_a_b_c_e": [-1.39, -2.33, -1.39]}}, "framework's_bonds": {"ideal": 48, "lost": 0, "new": 0}, "valence_edge": {"over_the_mean_potential_at_the_oxygen_cores_eV": 121.88, "elements'_shares": {"O": 0.99}}, "conduction_edge": {"over_the_mean_potential_at_the_oxygen_cores_eV": 125.56, "elements'_shares": {"Zr": 0.89, "Ba": 0.06, "O": 0.05}}}, "changes": {"from": "perovskite BaZrO₃, stress-free", "1000 over the mean static permittivity": {"r²SCAN+rVV10": 4.0, "PBEsol": 3.4, "LDA": 3.4, "methods_agree_on_the_sign": "yes"}, "the permittivity between fields of ±1 MV/cm along the most polarisable axis": {"r²SCAN+rVV10": -4.8, "PBEsol": -5.7, "LDA": -4.9, "methods_agree_on_the_sign": "yes"}, "the gap, in eV": {"r²SCAN+rVV10": -0.06, "PBEsol": -0.07, "LDA": -0.08, "HSE06": -0.04, "dielectric-dependent hybrid": 0.01, "methods_agree_on_the_sign": "too close to tell"}}, "r²SCAN+rVV10_structure": {"cell_A": [[8.319, 0.0, 0.0], [0.0, 8.397, 0.0], [0.0, 0.0, 8.319]], "fractional_positions": {"Ba": "0.0030 0.9955 0.9977; 0.0023 0.9955 0.5030; 0.0000 0.5068 0.9999; 0.0001 0.5068 0.5000; 0.4977 0.9955 0.9970; 0.4970 0.9955 0.5023; 0.4999 0.5068 0.0000; 0.5000 0.5068 0.5001", "Zr": "0.2500 0.2496 0.2500; 0.2500 0.2666 0.7500; 0.2500 0.7509 0.2500; 0.7500 0.2504 0.2500; 0.7500 0.2496 0.7500; 0.7500 0.7513 0.2500; 0.7500 0.7509 0.7500", "Ga": "0.2500 0.7336 0.7500", "O": "0.2620 0.2433 0.9977; 0.0006 0.2512 0.2372; 0.2500 0.9994 0.2500; 0.2380 0.2433 0.5023; 0.0023 0.2433 0.7620; 0.2470 0.7526 0.9928; 0.0002 0.7494 0.2534; 0.2500 0.5000 0.2500; 0.2530 0.7526 0.5072; 0.0072 0.7526 0.7470; 0.2500 0.5029 0.7500; 0.7372 0.2512 0.9994; 0.4994 0.2512 0.2628; 0.7500 0.9999 0.2500; 0.7628 0.2512 0.5006; 0.4977 0.2433 0.7380; 0.7500 0.9994 0.7500; 0.7534 0.7494 0.9998; 0.4998 0.7494 0.2466; 0.7500 0.5013 0.2500; 0.7466 0.7494 0.5002; 0.4928 0.7526 0.7530; 0.7500 0.5000 0.7500", "F": "0.2500 0.9995 0.7500"}}, "notes_on_the_results": {"doubts": ["The cell has a polar distortion in PBEsol and the LDA but not in r²SCAN+rVV10, so their static permittivities may lie on opposite sides of a polar instability.", "In PBEsol and the LDA the cell is polar, so its permittivity may be a frozen ferroelectric's, and far from that at room temperature.", "In PBEsol and the LDA a vibration is so flat that the space group, and the directions of any tilts or polarisation, aren't settled."]}, "run_times": ["a search with the learned potential PET-MAD (40 atoms): 258 s on 16 vCPUs (AMD EPYC).", "PBEsol relaxation in VASP, 3 runs (40 atoms): 507 to 1,271 s each on 32 vCPUs (AMD EPYC, Intel Xeon).", "PBEsol forces on displaced atoms in VASP, 13 runs (40 atoms): 1,408 to 3,141 s each on 32 vCPUs (AMD EPYC, Intel Xeon).", "r²SCAN+rVV10 relaxation in VASP, 2 runs (40 atoms): 1,837 to 2,160 s each on 32 vCPUs (Intel Xeon).", "PBEsol permittivity and Born charges by perturbation theory in VASP, 2 runs (40 atoms): 1,875 to 3,460 s each on 32 vCPUs (AMD EPYC).", "r²SCAN+rVV10 forces on displaced atoms in VASP, 4 runs (40 atoms): 1,119 to 1,851 s each on 32 vCPUs (AMD EPYC, Intel Xeon).", "r²SCAN+rVV10 forces on a crystal that slides across the grid in VASP (40 atoms): 1,112 s on 16 vCPUs (AMD EPYC).", "r²SCAN+rVV10 relaxation under constant forces in VASP, 2 runs (40 atoms): 2,529 to 2,634 s each on 32 vCPUs (AMD EPYC).", "r²SCAN+rVV10 levels on a fine mesh in VASP (40 atoms): 1,546 s on 32 vCPUs (AMD EPYC).", "PBEsol relaxation under constant forces in VASP, 2 runs (40 atoms): 787 to 871 s each on 32 vCPUs (AMD EPYC).", "PBEsol levels on a fine mesh in VASP, 2 runs (40 atoms): 770 to 909 s each on 32 vCPUs (AMD EPYC).", "LDA relaxation in VASP, 2 runs (40 atoms): 277 to 1,244 s each on 32 vCPUs (AMD EPYC, Intel Xeon).", "LDA forces on displaced atoms in VASP, 4 runs (40 atoms): 353 to 2,033 s each on 32 vCPUs (AMD EPYC, Intel Xeon).", "LDA permittivity and Born charges by perturbation theory in VASP (40 atoms): 2,070 s on 32 vCPUs (AMD EPYC).", "LDA relaxation under constant forces in VASP, 2 runs (40 atoms): 745 to 853 s each on 32 vCPUs (AMD EPYC).", "LDA levels on a fine mesh in VASP (40 atoms): 590 s on 32 vCPUs (AMD EPYC).", "HSE06 single point in VASP (40 atoms): 677 s on 32 vCPUs (Intel Xeon).", "dielectric-dependent hybrid single point in VASP (40 atoms): 1,241 s on 32 vCPUs (AMD EPYC)."]}